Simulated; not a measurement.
{"formula": "K2CdSn", "space_group": "Cmcm", "property": "band gap under pressure", "method": {"name": "r²SCAN, from cells of slightly less and more volume with the shape and atoms relaxed, at 0 K", "program": "dft", "known_error": "In our tests of r²SCAN on nine mostly stiff crystals without moments, the gap's dE/d ln V was on average 1.0 eV from the measured one and its dE/dP 7 meV per GPa, though a soft crystal's error per GPa can be many times that."}, "notes": ["The slopes leave out spin–orbit coupling, which can change them.", "The remaining notes are on the crystal's structure and ground state.", "The crystal's relaxation began in space group Ama2 with 8 atoms in the primitive cell, and ended within 0.03 Å of the higher symmetry of space group Cmcm."], "caution": "Some of these results are doubtful; see the notes after them.", "structure": {"cell": {"a": 10.928, "b": 8.58, "c": 6.457}, "sites": [["K", "8g", 0.172, 0.3567, 0.25], ["Cd", "4a", 0, 0, 0], ["Sn", "4c", 0, 0.7364, 0.25]], "relaxed_in": "r²SCAN", "starting_structure": "a calculated one from the Materials Project"}, "values": {"gap_slope_with_pressure_meV_per_GPa": -52.2, "gap_slope_with_log_volume_eV": 0.79, "least_direct_gap_slope_with_log_volume_eV": 0.34, "hydrostatic_bulk_modulus_GPa": 15.2}, "ground_state": {"method": "r²SCAN", "program": "dft", "energy_above_hull_meV_per_atom": 0, "band_gap_eV": 0.17, "band_gap_with_spin_orbit_eV": 0.18, "magnetic_order": "none"}, "notes_on_the_results": {"notes": ["With 1% less and more volume (steps of 0.01 in ln V), and the shape and atoms relaxed, the pressure changes by +0.16 and −0.15 GPa, which is a bulk modulus of 15.2 GPa. Each 1% of volume changes a by 0.38%, b by 0.25% and c by 0.37%.", "The r²SCAN gap changes by −8 meV when squeezed and by +8 meV when stretched, so dE/d ln V is 0.79 eV and dE/dP is −52.2 meV per GPa.", "The least direct gap changes by −3 meV when squeezed and by +3 meV when stretched, so its dE/d ln V is 0.34 eV and its dE/dP is −22.5 meV per GPa.", "A slope of under 1 eV in the volume is within the method's error, so even its sign is unsure.", "The remaining notes are on the crystal's structure and ground state.", "Learned potentials relaxed some other structures of this formula and put them higher, and DFT didn't calculate them, so one may still be lower.", "In r²SCAN, a gap as narrow as this crystal's is often half the real one, or less."]}, "run_times": {"this_property": ["r²SCAN relaxation in a fixed cell, 6 runs (8 atoms, 144 k-points): from 7 s (1 step) to 18 s (3 steps) on 16 vCPUs (Intel Xeon), summing to 70 s.", "r²SCAN single point with band energies, 3 runs (8 atoms, 105 k-points, bands at 97 k-points): 10 to 16 s each on 16 vCPUs (Intel Xeon), summing to 36 s.", "Together these used 28 vCPU-minutes."]}}